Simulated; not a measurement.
{"formula": "Rb5AgP2", "space_group": "P6_3/mmc", "property": "band gap", "method": {"name": "HSE06, without phonons or spin–orbit coupling, but for the values that name the coupling", "program": "dft", "known_error": "In our tests on 80 compounds of Cu or Ag, HSE06 missed the measured gap by 0.35 eV on average, and was usually too narrow."}, "structure": {"cell": {"a": 5.875, "c": 19.234}, "sites": [["Rb", "2c", "1/3", "2/3", 0.25], ["Rb", "4e", 0, 0, 0.1448], ["Rb", "4f", "1/3", "2/3", 0.0499], ["Ag", "2d", "1/3", "2/3", 0.75], ["P", "4f", "1/3", "2/3", 0.6244]], "relaxed_in": "r²SCAN+rVV10", "starting_structure": "a calculated one, made by putting other elements into a structure from the Materials Project or the Crystallography Open Database and relaxing it with the learned potential PET-OMat"}, "values": {"band_gap_eV": 0.87, "gap_type": "indirect", "valence_top_at": "M", "conduction_bottom_at": "Γ", "least_direct_gap_eV": 1.09, "least_direct_gap_at": "Γ", "band_gap_with_spin_orbit_eV": 0.87}, "ground_state": {"method": "r²SCAN+rVV10", "program": "dft", "energy_above_hull_meV_per_atom": 0, "band_gap_eV": 0.49, "magnetic_order": "none"}, "notes_on_the_results": {"notes": ["Spin–orbit coupling doesn't change the gap in r²SCAN on this structure, and so is taken not to change HSE06's."]}, "run_times": {"this_property": ["HSE06 single point with band energies (16 atoms, 50 k-points, bands at 4 k-points): 40 s on 32 vCPUs (Intel Xeon).", "r²SCAN single point, 2 runs (16 atoms): 17 s (32 k-points) and 22 s (98 k-points) on 4 vCPUs (Intel Xeon).", "r²SCAN single point with band energies (16 atoms, 54 k-points, bands at 45 k-points): 10 s on 16 vCPUs (Intel Xeon).", "r²SCAN single point with band energies, 2 runs (16 atoms, 54 k-points): 17 s (bands at 10 k-points) and 28 s (bands at 18 k-points) on 4 vCPUs (Intel Xeon).", "r²SCAN+SOC single point with band energies (16 atoms, 50 k-points, with a search for the band edges over many further k-points): 12 s on 16 vCPUs (AMD EPYC).", "Together these used 33 vCPU-minutes.", "Of these, the runs added for a study of the band edges with spin–orbit coupling (methods run: r²SCAN, r²SCAN+SOC) used 11 vCPU-minutes.", "A calculation may also rest on runs that weren't added for it."]}}